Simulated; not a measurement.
{"formula": "Sr2ScIr4Sn3", "space_group": "P-4m2", "property": "relaxed structure and formation energy", "method": {"name": "r²SCAN", "program": "our DFT code", "known_error": "On alloys and other crystals with few anions or none in our tests, it missed measured formation enthalpies by 0.05 eV per atom and volumes by 1.5% on average. Its competing phases and elements may have used any of our builds. Put on one zero, their energies agreed within 0.13 meV per atom in nine of ten, but about one magnetic run in fifty ended in another state."}, "notes": ["A learned potential took the relaxation's first steps, and DFT finished it. No distortion of lower symmetry was looked for, except any that an order of spins or orbitals brings, so the crystal may be unstable against one.", "The values with spin–orbit coupling rest on a further run, with no atom moved. All the others leave it out. In our tests on six compounds, our DFT code and VASP differed by 0.01 eV per atom on average in the coupling's effect on the formation energy.", "The hull is built from a list of measured and predicted phases of these elements, in the same method. Most of those were relaxed by a learned potential and then loosely by DFT, which in a few left the potential's cell as it was.", "In our tests the cohesive energies of 22 transition metals missed by 0.4 eV per atom on average, and a compound carries its elements' errors in proportion.", "The states at the Fermi level are averaged over about 0.1 eV.", "A label such as Ir1 counts that element's sites, in the structure's order.", "Our list of phases has no other structure of this formula, so none was compared.", "r²SCAN puts grey tin, the reference for Sn, about 0.1 eV per atom too far below white tin, the metal (against the real difference in Mehl et al., arXiv:2010.07168). So a metal's formation energy can be about 0.1 eV too high for each Sn atom, as our fit to measured intermetallics also finds, with a wide scatter. That changes its energy above the hull only where elemental Sn is a competing phase."], "values": {"formation_energy_eV_per_atom": -0.632, "energy_above_hull_meV_per_atom": 51, "cohesive_energy_eV_per_atom": 5.22, "band_gap_eV": 0.0, "states_at_fermi_level_per_eV_per_atom": 0.42, "unenhanced_sommerfeld_coefficient_mJ_per_K2_per_mol_of_atoms": 0.98, "density_g_per_cm3": 10.12, "volume_Å3_per_atom": 22.08, "magnetic_order": "none", "formation_energy_with_spin_orbit_eV_per_atom": -0.608, "band_gap_with_spin_orbit_eV": 0.0, "states_at_fermi_level_with_spin_orbit_per_eV_per_atom": 0.43, "dimensions_of_bonding": 3, "is_polar": false, "nearest_neighbours_Å": {"Ir–Sn": 2.63, "Sc–Ir": 2.7, "Sr–Sn": 3.37}, "neighbours": {"Sr": "6 Sn (4 at 3.37 and 2 at 3.69 Å), 8 Ir (4 at 3.41 and 4 at 3.51 Å) and 2 Sc at 3.69 Å [1 more Sn at 4.18 Å]", "Sc": "4 Ir at 2.70 Å, 4 Sn at 3.11 Å and 4 Sr at 3.69 Å [distorted cuboctahedron]", "Ir1 and Ir2": "4 Sn at 2.63 Å, 4 Ir at 3.11 Å and 4 Sr at 3.51 Å", "Ir3": "3 Sn (1 at 2.69 and 2 at 2.70 Å), 2 Sc at 2.70 Å and 4 Sr at 3.41 Å", "Sn1": "4 Ir at 2.70 Å, 4 Sc at 3.11 Å and 4 Sr at 3.69 Å [distorted cuboctahedron]", "Sn2": "5 Ir (4 at 2.63 and 1 at 2.69 Å) and 4 Sr at 3.37 Å"}, "lowest_mixture_of_other_formulas": [{"formula": "Sr3Ir4Sn4", "space_group": "I-43m", "share_of_atoms": 0.367, "formation_energy_eV_per_atom": -0.583, "structure_is_from": "the Materials Project"}, {"formula": "ScIr2", "space_group": "P6_3/mmc", "share_of_atoms": 0.3, "formation_energy_eV_per_atom": -0.848, "structure_is_from": "OQMD"}, {"formula": "SrIrSn2", "space_group": "Cmcm", "share_of_atoms": 0.267, "formation_energy_eV_per_atom": -0.606, "structure_is_by_analogy": true}, {"formula": "SrSn", "space_group": "Cmcm", "share_of_atoms": 0.067, "formation_energy_eV_per_atom": -0.795, "structure_is_from": "the Materials Project"}], "energy_above_that_mixture_meV_per_atom": 51}, "structure": {"cell": {"a": 4.402, "c": 11.396}, "sites": [["Sr", "2g", 0, 0.5, 0.2596], ["Sc", "1a", 0, 0, 0], ["Ir", "1c", 0.5, 0.5, 0.5], ["Ir", "1d", 0, 0, 0.5], ["Ir", "2g", 0, 0.5, 0.8629], ["Sn", "1b", 0.5, 0.5, 0], ["Sn", "2g", 0, 0.5, 0.6266]], "relaxed_in": "r²SCAN", "before_relaxation": {"source": "a calculated one from the Alexandria database", "space_group": "P-4m2", "cell": {"a": 4.419, "c": 11.518}, "sites": [["Sr", "2g", 0, 0.5, 0.2586], ["Sc", "1a", 0, 0, 0], ["Ir", "1c", 0.5, 0.5, 0.5], ["Ir", "1d", 0, 0, 0.5], ["Ir", "2g", 0, 0.5, 0.8627], ["Sn", "1b", 0.5, 0.5, 0], ["Sn", "2g", 0, 0.5, 0.6277]]}}, "notes_on_the_results": {"notes": ["The formation energy is relative to fcc Sr (ferromagnetic in r²SCAN, unlike the real metal; the moments lower that metal by about 8 meV per Sr atom), hcp Sc (ferromagnetic in r²SCAN, unlike the real metal; the moments lower that metal by about 40 meV per Sc atom), fcc Ir and grey Sn.", "The ScIr₂ in the mixture lies 37 meV per atom below a measured form, which is in space group Fd-3m (COD 2310175).", "No lower state came from starting with parallel spins."]}, "run_times": {"relaxation_and_ground_state": ["The learned potential PET-MAD, first guess at the structure, which DFT may not use (10 atoms): 17 s on 4 vCPUs (AMD EPYC).", "Our DFT code, r²SCAN single point, 5 runs (10 atoms): from 13 s (144 k-points, light settings) to 30 s (144 k-points, spin-polarised, light settings) on 4 vCPUs (AMD EPYC), summing to 1.8 min.", "Our DFT code, r²SCAN relaxation (10 atoms, 196 k-points, 5 steps): 12 s on 16 vCPUs (AMD EPYC).", "Our DFT code, r²SCAN single point with band energies (10 atoms, 196 k-points, bands at 121 k-points): 19 s on 16 vCPUs (AMD EPYC).", "Our DFT code, r²SCAN single point with density of states (10 atoms, 147 k-points, 1,176-point k-mesh for the density of states): 19 s on 16 vCPUs (AMD EPYC).", "Our DFT code, r²SCAN+SOC single point with density of states (10 atoms, 147 k-points, 1,176-point k-mesh for the density of states): 50 s on 16 vCPUs (AMD EPYC).", "Together these used 35 vCPU-minutes."]}}